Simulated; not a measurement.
{"formula": "Sc2RuAu", "space_group": "P4/mmm", "property": "electric field gradients and quadrupole couplings", "method": {"name": "r²SCAN", "program": "dft", "known_error": "These runs use's own PAW data, which differ from the ground state's."}, "notes": ["The gradients are for atoms at rest. Vzz is the tensor's principal value of largest size. A coupling is the size of eQVzz/h, for the isotope's tabulated quadrupole moment Q (Stone, IAEA, INDC(NDS)-0833, 2021).", "Spin–orbit coupling is left out, which can move the gradients at and beside Au. In our tests it moved some heavy elements' by next to nothing, and Bi's in Bi₂Se₃ by over half."], "caution": "Some of these results are doubtful; see the notes after them.", "structure": {"cell": {"a": 3.27, "c": 6.651}, "sites": [["Sc", "2g", 0, 0, 0.2302], ["Ru", "1c", 0.5, 0.5, 0], ["Au", "1d", 0.5, 0.5, 0.5]], "relaxed_in": "r²SCAN", "starting_structure": "a calculated one from the Alexandria database"}, "values": {"sites": {"Sc": {"Vzz_1e21_V_per_m2": 0.48, "asymmetry": 0.0, "isotope": "45Sc", "quadrupole_coupling_size_MHz": 2.55, "highest_NQR_line_MHz": 0.546}, "Ru": {"Vzz_1e21_V_per_m2": 7.54, "asymmetry": 0.0, "isotope": "101Ru", "quadrupole_coupling_size_MHz": 83.9, "highest_NQR_line_MHz": 25.2}, "Au": {"Vzz_1e21_V_per_m2": -12.0, "asymmetry": 0.0, "Vzz_axis": "along c", "isotope": "197Au", "quadrupole_coupling_size_MHz": 159, "highest_NQR_line_MHz": 79.4}}}, "ground_state": {"method": "r²SCAN", "program": "dft", "energy_above_hull_meV_per_atom": 0, "magnetic_order": "none"}, "notes_on_the_results": {"notes": ["By Löwdin's projections in the DFT code, Au's d orbitals hold 9.62 electrons, and dxy + dx²−y² − (dxz + dyz)/2 − dz² is +0.02, with z along the axis of Vzz. These counts move charge from anions to cations, so they compare only between sites with like neighbours, and to about 0.03 electron. A positive imbalance makes Vzz more positive, but uneven p orbitals, which aren't counted, often outweigh it.", "The gradient at Au is less sure than the known error says. Those of linear gold(I) were 11 to 38% too small, and those of square-planar gold(III) up to 1.9 mm/s off, most of all where the measured one is near zero.", "At Sc and Ru, a coarser mesh of k-points may change the gradient by up to a quarter, or by 0.04 × 10²¹ V/m² where it is small."]}, "run_times": {"this_property": ["r²SCAN single point with electric field gradients (4 atoms, 13,824 k-points): 56 s on 4 vCPUs (Intel Xeon).", "r²SCAN single point with electric field gradients on a coarser k-mesh as a check (4 atoms, 5,408 k-points): 23 s on 4 vCPUs (Intel Xeon).", "r²SCAN single point (4 atoms, 2,800 k-points): 21 s on 4 vCPUs (AMD EPYC).", "Together these used 6.7 vCPU-minutes."]}}